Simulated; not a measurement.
{"formula": "CrV2O6", "space_group": "P-1", "property": "band gap", "method": {"name": "HSE06, without phonons or spin–orbit coupling", "program": "dft", "known_error": "In our tests on 44 magnetic insulators of 3d metals, HSE06 missed the measured gap, mostly an edge of absorption, by 0.7 eV on average, and was usually too wide."}, "notes": ["Those differ slightly, which adds to the error of any difference between the runs, and can by itself fail a check.", "HSE06's band edges were sought on its k-mesh, at points where the ground state's bands lie at or near their edges, and where its own levels pointed to a narrower gap. So a place that symmetry doesn't fix is usually taken from those bands, and is only rough.", "Excitations within a partly filled d shell can absorb light far below this gap.", "Coordinates of k are in the reciprocal axes of the conventional cell.", "The remaining notes are on the crystal's structure and ground state.", "r²SCAN+U can choose the wrong magnetic order, or give one to a crystal that really has none.", "With a U, an order of the d orbitals can distort a crystal far more than it really does."], "caution": "The crystal's structure or ground state is in some doubt; see the notes after the results.", "structure": {"cell": {"a": 5.129, "b": 6.424, "c": 7.857, "alpha": 65.9, "beta": 81.44, "gamma": 72.57}, "sites": [["Cr", "2i", 0.0019, 0.2616, 0.0038], ["V", "2i", 0.4292, 0.0375, 0.7064], ["V", "2i", 0.4599, 0.5428, 0.688], ["O", "2i", 0.188, 0.5116, 0.877], ["O", "2i", 0.1959, 0.0164, 0.8884], ["O", "2i", 0.2562, 0.5888, 0.196], ["O", "2i", 0.2632, 0.0904, 0.203], ["O", "2i", 0.337, 0.8755, 0.6078], ["O", "2i", 0.3733, 0.3499, 0.5838]], "relaxed_in": "r²SCAN+U (U = 1 eV on Cr and 1 eV on V)", "starting_structure": "a calculated one from the Alexandria database"}, "values": {"band_gap_eV": 2.57, "gap_type": "direct", "valence_top_at": "near k = (−0.24, 0.34, 0.01)", "conduction_bottom_at": "near k = (−0.24, 0.34, 0.01)", "least_direct_gap_eV": 2.57, "sizes_of_the_largest_moments_within_atomic_spheres_μB": {"Cr": 2.44, "V": 0.72}}, "ground_state": {"method": "r²SCAN+U", "program": "dft", "energy_above_hull_meV_per_atom": 49, "band_gap_eV": 1.22, "magnetic_order": "ferromagnetic"}, "notes_on_the_results": {"notes": ["Both edges belong to the majority spin.", "The valence bands are as high at a point near k = (−0.16, 0.35, 0.14), to within 0.01 eV.", "The conduction bands are as low at a point near k = (−0.13, 0.12, 0.4), to within 0.01 eV.", "The remaining notes are on the crystal's structure and ground state.", "The crystal's relaxation began in space group C2/m with 9 atoms in the primitive cell, and didn't keep that symmetry.", "Another structure of this formula, one built by analogy with a form of CrTa₂O₆, in space group Pc, lies 19 meV per atom below the crystal."]}, "run_times": {"this_property": ["HSE06 single point with band energies (18 atoms, 36 k-points, bands at 11 k-points, spin-polarised): 2.2 min on 16 vCPUs (Intel Xeon).", "PBEsol+U single point (18 atoms, 18 k-points, spin-polarised): 6 s on 4 vCPUs (Intel Xeon).", "PBEsol+U single point (18 atoms, 18 k-points, spin-polarised): 11 s on 16 vCPUs (Intel Xeon).", "PBEsol+U search for the lowest filling of the orbitals (18 atoms, 18 k-points, spin-polarised, light settings): 39 s on 4 vCPUs (Intel Xeon).", "HSE06 single point with band energies (18 atoms, 36 k-points, bands at 11 k-points, spin-polarised): 8.8 min on 16 vCPUs (Intel Xeon).", "Together these used 3.1 vCPU-hours."]}}